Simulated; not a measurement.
{"formula": "BaLa2Zn", "space_group": "P4/mmm", "property": "magnetic moments under pressure", "method": {"name": "r²SCAN, from cells of slightly less and more volume with the shape and atoms relaxed, at 0 K", "program": "dft", "known_error": "In our tests of r²SCAN on three strongly magnetic metals, the net moment's fall with pressure was within 12% of the measured one in two of them, but three times too small in YFe₂, and in 29 crystals whose d ln m/d ln V was 1 or more, another meta-GGA found no magnetic order in half, and typically differed by a factor of two in the rest."}, "caution": "The crystal's structure or ground state is in some doubt; see the notes after the results.", "structure": {"cell": {"a": 3.896, "c": 10.029}, "sites": [["Ba", "1a", 0, 0, 0], ["La", "2h", 0.5, 0.5, 0.3394], ["Zn", "1b", 0, 0, 0.5]], "relaxed_in": "r²SCAN", "starting_structure": "a calculated one from the Alexandria database"}, "values": {"log_moment_slope_with_log_volume": -0.01, "hydrostatic_bulk_modulus_GPa": 22.3}, "ground_state": {"method": "r²SCAN", "program": "dft", "energy_above_hull_meV_per_atom": 75, "magnetic_order": "antiferromagnetic"}, "notes_on_the_results": {"notes": ["With 2% less and more volume (steps of 0.02 in ln V), and the shape and atoms relaxed, in the same magnetic order, the pressure changes by +0.45 and −0.44 GPa, which is a bulk modulus of 22.3 GPa. Each 1% of volume changes a by 0.28% and c by 0.44%.", "The integral of the spin density's size, which is 0.25 μB per atom, changes by −0.13% when squeezed and by −0.16% when stretched, so d ln m/d ln V is −0.01.", "The remaining notes are on the crystal's structure and ground state.", "DFT often gives a metal weak moments that the real one lacks, so this one's may not be real."]}, "run_times": {"this_property": ["r²SCAN relaxation in a fixed cell, 5 runs (8 atoms, 294 k-points, spin-polarised, 3 steps): 17 to 30 s each on 16 vCPUs, summing to 1.8 min."]}}